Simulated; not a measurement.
{"formula": "La2NiIr4Sb3", "space_group": "P-4m2", "property": "relaxed structure and formation energy", "method": {"name": "r²SCAN", "program": "our DFT code", "known_error": "On magnetic metals in our tests, it missed measured formation enthalpies by 0.08 eV per atom and volumes by 2% on average. Its competing phases and elements may have used any of our builds. Put on one zero, their energies agreed within 0.13 meV per atom in nine of ten, but about one magnetic run in fifty ended in another state."}, "notes": ["A learned potential took the relaxation's first steps, and DFT finished it. No distortion of lower symmetry was looked for, except any that an order of spins or orbitals brings, so the crystal may be unstable against one.", "The values with spin–orbit coupling rest on a further run, with no atom moved and the spins started along c. All the others leave it out. In our tests on six compounds, our DFT code and VASP differed by 0.01 eV per atom on average in the coupling's effect on the formation energy.", "The hull is built from a list of measured and predicted phases of these elements, in the same method. Most of those were relaxed by a learned potential and then loosely by DFT, which in a few left the potential's cell as it was.", "In our tests the cohesive energies of 22 transition metals missed by 0.4 eV per atom on average, and a compound carries its elements' errors in proportion.", "The states at the Fermi level are averaged over about 0.1 eV.", "A label such as Ir1 counts that element's sites, in the structure's order.", "The formation energy is relative to double hcp La, ferromagnetic fcc Ni, fcc Ir and rhombohedral Sb.", "Our list of phases has no other structure of this formula, so none was compared.", "r²SCAN can give a metal moments that are too large, or that the real one lacks, and can choose the wrong order."], "caution": "Some of these results are doubtful; see the notes after them.", "values": {"formation_energy_eV_per_atom": -0.662, "energy_above_hull_meV_per_atom": 55, "cohesive_energy_eV_per_atom": 5.53, "band_gap_eV": 0.0, "states_at_fermi_level_per_eV_per_atom": 0.38, "unenhanced_sommerfeld_coefficient_mJ_per_K2_per_mol_of_atoms": 0.9, "density_g_per_cm3": 11.83, "volume_Å3_per_atom": 20.64, "magnetic_order": "antiferromagnetic", "kind_of_order_is_decided_in_this_method": false, "net_moment_μB_per_formula_unit": 0.0, "formation_energy_with_spin_orbit_eV_per_atom": -0.645, "band_gap_with_spin_orbit_eV": 0.0, "states_at_fermi_level_with_spin_orbit_per_eV_per_atom": 0.39, "dimensions_of_bonding": 3, "is_polar": false, "nearest_neighbours_Å": {"Ir–Sb": 2.56, "Ni–Ir": 2.57, "La–Ir": 3.32}, "neighbours": {"La": "8 Ir (4 at 3.32 and 4 at 3.58 Å), 2 Ni at 3.36 Å and 6 Sb (2 at 3.36 and 4 at 3.37 Å)", "Ni": "4 Ir at 2.57 Å, 4 Sb at 3.09 Å and 4 La at 3.36 Å [distorted cuboctahedron]", "Ir1 and Ir2": "4 Sb at 2.65 Å, 4 Ir at 3.09 Å and 4 La at 3.58 Å", "Ir3": "3 Sb (1 at 2.56 and 2 at 2.57 Å), 2 Ni at 2.57 Å and 4 La at 3.32 Å", "Sb1": "4 Ir at 2.57 Å, 4 Ni at 3.09 Å and 4 La at 3.36 Å [distorted cuboctahedron]", "Sb2": "5 Ir (1 at 2.56 and 4 at 2.65 Å) and 4 La at 3.37 Å"}, "lowest_mixture_of_other_formulas": [{"formula": "La2Ir3Sb4", "space_group": "Pnma", "share_of_atoms": 0.675, "formation_energy_eV_per_atom": -0.86, "structure_is_from": "the Materials Project"}, {"formula": "LaNi2Ir3", "space_group": "P6/mmm", "share_of_atoms": 0.3, "formation_energy_eV_per_atom": -0.452, "structure_is_by_analogy": true}, {"formula": "Ir", "share_of_atoms": 0.025}], "energy_above_that_mixture_meV_per_atom": 55}, "structure": {"cell": {"a": 4.376, "c": 10.777}, "sites": [["La", "2g", 0, 0.5, 0.237], ["Ni", "1a", 0, 0, 0], ["Ir", "1c", 0.5, 0.5, 0.5], ["Ir", "1d", 0, 0, 0.5], ["Ir", "2g", 0, 0.5, 0.8755], ["Sb", "1b", 0.5, 0.5, 0], ["Sb", "2g", 0, 0.5, 0.6382]], "relaxed_in": "r²SCAN", "before_relaxation": {"source": "a calculated one from the Alexandria database", "space_group": "P-4m2", "cell": {"a": 4.384, "c": 10.913}, "sites": [["La", "2g", 0, 0.5, 0.2349], ["Ni", "1a", 0, 0, 0], ["Ir", "1c", 0.5, 0.5, 0.5], ["Ir", "1d", 0, 0, 0.5], ["Ir", "2g", 0, 0.5, 0.8731], ["Sb", "1b", 0.5, 0.5, 0], ["Sb", "2g", 0, 0.5, 0.6379]]}}, "notes_on_the_results": {"notes": ["The magnetic order is undecided, since the lowest states are too close to rank with confidence."]}, "run_times": {"relaxation_and_ground_state": ["The learned potential PET-OMat, first guess at the structure, which DFT may not use (10 atoms): 12 s on 4 vCPUs (AMD EPYC).", "Our DFT code, r²SCAN single point, 4 runs (10 atoms): from 31 s (256 k-points, light settings) to 70 s (324 k-points, spin-polarised, light settings) on 4 vCPUs (Intel Xeon), summing to 3.3 min.", "Our DFT code, r²SCAN single point, 11 runs (spin-polarised): from 20 s (20 atoms, 128 k-points, light settings) to 2.5 min (40 atoms, 128 k-points) on 16 vCPUs, summing to 13 min.", "Our DFT code, r²SCAN relaxation (10 atoms, 196 k-points, spin-polarised, 6 steps): 35 s on 16 vCPUs (Intel Xeon).", "Our DFT code, r²SCAN single point with band energies (20 atoms, 256 k-points, bands at 75 k-points, spin-polarised): 2.1 min on 16 vCPUs (Intel Xeon).", "Our DFT code, r²SCAN single point with density of states (20 atoms, 50 k-points, 400-point k-mesh for the density of states, spin-polarised): 34 s on 16 vCPUs (AMD EPYC).", "Our DFT code, r²SCAN+SOC single point with density of states (20 atoms, 50 k-points, 400-point k-mesh for the density of states): 83 s on 16 vCPUs (AMD EPYC).", "Together these used 4.9 vCPU-hours."]}}